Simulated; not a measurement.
{"material": "amorphous Zn₇₃In₁₃Hf₉Sn₅ oxide", "family": "amorphous oxide semiconductors", "design": {"base": "Zn", "second": "Sn", "second_percent": 5, "third": "In", "third_percent": 13, "fourth": "Hf", "fourth_percent": 9}, "nominal_atomic_percent": {"Hf": 4.08, "In": 5.9, "O": 54.65, "Sn": 2.27, "Zn": 33.11}, "method": "One cell of this glass, which learned potentials quenched from the melt and DFT then relaxed. One cell's values scatter about the glass's. Springs kept the hot anions from pairing. So fast a quench leaves more disorder than a real glass has, and the composition may really crystallise or unmix. VASP then calculated the cells in r²SCAN+rVV10 at one k-point, without spin. A cell counts as relaxed if no force is over 0.15 eV/Å. A learned potential proposes how the ions follow a strain or a field, and directions in which it slides are pinned. That can leave one cell's modulus a fifth too high. The moduli are Voigt's averages, an upper bound. Neighbours are counted within 1.32 times the cation's usual distance to its three nearest anions, and their means are over the cations. The mean bond length averages each kind of bond's median. The formation energy is from the elements' crystals and molecules, whose runs had their own cutoff and k-meshes, with no correction. The electrons' responses are plain r²SCAN's. ε∞ is from our DFT code, by perturbation theory on a 3×3×3 mesh, with the cells as VASP had relaxed them. The ions' part of κ is VASP's, with Born charges from a finite field at one k-point. The spectrum is VASP's, of independent electrons on a 3×3×3 mesh, with the empty bands raised by HSE06's shift. Tauc's line is fitted where α is 30,000 to 200,000 per cm, and no gap is given where it ends well below the cells' lowest transitions. The index is at 633 nm, from our DFT code's ε∞, with that spectrum's dispersion.", "check_against_measurements": {"summary": "Against measurements on dense films and bulk glasses of oxides and oxynitrides, this method's mean error, and its root-mean-square error in a change, were: density 1% low and 5% (45 cases); Young's modulus 18% low and 21% (29 cases); index 1% high and 3% (34 cases); dielectric constant κ 3% low and 37% (76 cases); Tauc gap 13% low and 23% (31 cases, and 1 with no value). Over amorphous materials of all sorts, they were 1% high and 2% for 50 bond lengths, and 1% high and 13% for 53 coordination numbers. No formation energy or thermal conductivity was compared. Those cases had ε∞ from VASP's finite field at one k-point, so the index and κ with our DFT code's ε∞ haven't been compared with measurements.", "properties": {"density": {"bar": "met", "least_change_taken_as_resolved": "12%"}, "Young's modulus": {"bar": "missed, with an error in a change of 21% (23% among films), against a bar of 11% and 64% for predicting no change", "least_change_taken_as_resolved": "26%"}, "refractive index": {"bar": "missed, with an error in a change of 4.1% among films, against a bar of 3.5% and 19% for predicting no change", "least_change_taken_as_resolved": "7%"}, "dielectric constant κ": {"bar": "missed, with an error in a change of 37% (45% among films), against a bar of 15% and 90% for predicting no change", "least_change_taken_as_resolved": "57%"}, "mean bond length": {"bar": "missed, with an error in a change of 2.7% among films, against a bar of 2% and 22% for predicting no change", "least_change_taken_as_resolved": "4%"}, "mean coordination number": {"bar": "missed, with an error in a change of 13% (15% among films), against a bar of 10% and 69% for predicting no change", "least_change_taken_as_resolved": "17%"}}}, "atoms_in_the_cell": {"Hf": 4, "In": 6, "O": 56, "Sn": 3, "Zn": 33}, "density_g_per_cm3": 6.547, "youngs_modulus_gpa": 119.193, "mean_coordination": 4.761, "mean_bond_length_angstrom": 2.041, "formation_energy_ev_per_atom": -1.866, "static_dielectric_constant": 15.59, "refractive_index": 2.13, "bulk_modulus_gpa": 126.511, "shear_modulus_gpa": 44.376, "electronic_dielectric_constant": 4.328, "hse06_gap_between_levels_at_gamma_ev": 2.713, "failures": [], "structure_from_the_learned_potential": {"cubic_cell_side_angstrom": 10.706, "positions_angstrom": {"Hf": [[3.986, 3.907, 0.373], [2.516, 10.416, 0.568], [0.317, 4.427, 6.705], [4.085, 0.09, 5.537]], "In": [[5.829, 9.444, 10.579], [9.31, 4.714, 9.79], [6.313, 6.161, 10.431], [6.166, 4.516, 7.862], [8.864, 6.223, 1.893], [7.094, 3.589, 2.295]], "O": [[0.595, 0.208, 5.317], [8.274, 8.618, 6.052], [5.104, 1.616, 6.595], [6.529, 6.386, 6.497], [0.245, 3.662, 10.609], [6.847, 2.546, 8.649], [1.792, 8.357, 0.024], [7.863, 4.808, 0.682], [9.474, 5.681, 5.86], [7.872, 1.019, 6.197], [4.878, 5.878, 1.334], [2.728, 3.972, 2.034], [10.162, 6.485, 0.101], [10.086, 0.202, 7.898], [3.497, 1.031, 1.665], [2.755, 0.478, 7.051], [8.884, 1.513, 0.22], [3.168, 9.487, 4.445], [5.679, 10.677, 4.105], [1.121, 5.83, 8.019], [4.46, 5.022, 4.369], [7.058, 10.088, 8.898], [5.757, 2.575, 3.575], [5.011, 9.427, 6.819], [8.461, 2.33, 3.105], [9.564, 3.743, 7.974], [5.422, 7.656, 4.281], [1.518, 5.281, 5.201], [4.191, 8.97, 1.421], [10.489, 2.86, 5.452], [2.342, 6.87, 2.544], [10.457, 4.954, 2.713], [1.599, 2.988, 7.492], [4.683, 7.678, 9.774], [0.587, 7.979, 5.085], [9.574, 9.575, 0.404], [3.557, 6.937, 7.196], [6.554, 0.293, 1.067], [9.562, 7.961, 8.456], [3.257, 2.026, 4.699], [0.63, 1.964, 2.71], [4.905, 4.927, 9.485], [7.213, 7.823, 0.552], [8.962, 10.408, 3.49], [7.679, 5.733, 8.822], [1.326, 9.82, 2.227], [1.756, 8.629, 7.96], [6.867, 3.733, 5.969], [1.096, 0.858, 10.423], [3.881, 10.203, 9.669], [5.706, 2.966, 0.838], [2.567, 5.558, 10.547], [4.207, 4.096, 7.019], [3.256, 2.72, 9.716], [9.841, 7.701, 2.885], [7.386, 5.473, 3.294]], "Sn": [[3.327, 7.2, 0.779], [3.75, 8.735, 8.252], [4.94, 3.233, 5.268]], "Zn": [[10.088, 3.245, 3.603], [7.669, 5.327, 5.195], [4.665, 6.391, 5.76], [3.107, 5.345, 8.409], [2.539, 2.21, 2.858], [5.293, 1.092, 2.346], [1.652, 7.148, 6.477], [8.608, 9.611, 7.717], [2.638, 5.214, 3.606], [0.187, 0.2, 3.403], [7.005, 1.844, 10.436], [9.963, 0.267, 9.799], [0.659, 7.396, 9.233], [6.443, 0.749, 7.697], [10.673, 6.252, 4.259], [1.613, 1.881, 5.809], [8.505, 6.839, 7.231], [1.051, 4.995, 1.139], [1.043, 10.187, 7.143], [10.491, 2.135, 1.029], [6.413, 8.385, 5.796], [5.561, 6.173, 3.104], [9.448, 8.785, 4.523], [9.746, 1.026, 6.031], [1.312, 2.556, 9.376], [8.456, 0.005, 1.613], [1.812, 8.455, 3.639], [8.182, 2.729, 7.149], [3.586, 2.229, 7.865], [0.165, 8.472, 1.351], [8.758, 8.096, 10.162], [4.728, 9.115, 3.259], [7.474, 0.966, 4.242]]}}, "structure_relaxed_by_dft": {"cubic_cell_side_angstrom": 10.687, "positions_angstrom": {"Hf": [[3.977, 3.895, 0.372], [2.511, 10.406, 0.555], [0.307, 4.42, 6.684], [4.081, 0.086, 5.513]], "In": [[5.821, 9.429, 10.573], [9.295, 4.706, 9.777], [6.3, 6.159, 10.403], [6.157, 4.504, 7.85], [8.813, 6.249, 1.89], [7.097, 3.583, 2.288]], "O": [[0.609, 0.193, 5.297], [8.26, 8.591, 6.045], [5.093, 1.608, 6.583], [6.509, 6.367, 6.492], [0.247, 3.675, 10.592], [6.824, 2.535, 8.633], [1.805, 8.356, 0.018], [7.841, 4.807, 0.677], [9.456, 5.667, 5.846], [7.851, 0.999, 6.192], [4.867, 5.861, 1.325], [2.717, 3.969, 2.02], [10.159, 6.483, 0.119], [10.066, 0.219, 7.873], [3.493, 1.034, 1.654], [2.763, 0.448, 7.055], [8.87, 1.526, 0.22], [3.162, 9.436, 4.459], [5.664, 10.659, 4.096], [1.101, 5.815, 8.0], [4.446, 5.004, 4.361], [7.06, 10.053, 8.903], [5.769, 2.575, 3.58], [5.031, 9.427, 6.816], [8.454, 2.316, 3.091], [9.543, 3.731, 7.967], [5.407, 7.636, 4.273], [1.51, 5.256, 5.187], [4.189, 8.955, 1.416], [10.453, 2.841, 5.446], [2.314, 6.845, 2.519], [10.408, 4.96, 2.699], [1.6, 2.983, 7.466], [4.694, 7.674, 9.749], [0.582, 7.963, 5.089], [9.562, 9.562, 0.407], [3.543, 6.938, 7.183], [6.55, 0.29, 1.073], [9.555, 7.955, 8.444], [3.252, 2.012, 4.693], [0.627, 1.967, 2.715], [4.902, 4.907, 9.474], [7.214, 7.8, 0.586], [8.949, 10.397, 3.498], [7.675, 5.733, 8.807], [1.34, 9.802, 2.216], [1.751, 8.616, 7.964], [6.858, 3.718, 5.964], [1.086, 0.869, 10.412], [3.892, 10.202, 9.656], [5.69, 2.953, 0.849], [2.567, 5.55, 10.506], [4.197, 4.094, 7.008], [3.245, 2.709, 9.694], [9.82, 7.702, 2.883], [7.368, 5.468, 3.287]], "Sn": [[3.326, 7.187, 0.767], [3.746, 8.739, 8.23], [4.932, 3.224, 5.267]], "Zn": [[10.073, 3.253, 3.597], [7.654, 5.31, 5.183], [4.643, 6.377, 5.75], [3.094, 5.32, 8.384], [2.53, 2.21, 2.853], [5.287, 1.122, 2.327], [1.641, 7.147, 6.481], [8.601, 9.598, 7.694], [2.624, 5.19, 3.595], [0.195, 0.199, 3.38], [6.996, 1.846, 10.421], [9.939, 0.275, 9.776], [0.661, 7.384, 9.226], [6.419, 0.718, 7.689], [10.656, 6.249, 4.238], [1.605, 1.866, 5.8], [8.502, 6.829, 7.219], [1.032, 5.034, 1.132], [1.038, 10.164, 7.13], [10.488, 2.139, 1.025], [6.398, 8.354, 5.791], [5.536, 6.149, 3.097], [9.437, 8.777, 4.524], [9.725, 1.006, 5.989], [1.296, 2.565, 9.348], [8.451, 0.009, 1.617], [1.804, 8.429, 3.632], [8.174, 2.699, 7.145], [3.58, 2.197, 7.857], [0.177, 8.445, 1.34], [8.735, 8.098, 10.14], [4.725, 9.098, 3.246], [7.45, 0.969, 4.233]]}}, "run_times": ["r²SCAN response to a field in our DFT code, 4 runs (99 to 102 atoms): 32 to 37 s each on one H100."]}